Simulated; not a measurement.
{"formula": "BaAuSF", "space_group": "Cmme", "property": "band gap under pressure", "method": {"name": "r²SCAN, from cells of slightly less and more volume with the shape and atoms relaxed, at 0 K", "program": "dft", "known_error": "In our tests of r²SCAN on nine mostly stiff crystals without moments, the gap's dE/d ln V was on average 1.0 eV from the measured one and its dE/dP 7 meV per GPa, though a soft crystal's error per GPa can be many times that."}, "notes": ["The slopes leave out spin–orbit coupling, which can change them.", "The remaining notes are on the crystal's structure and ground state.", "In our tests on compounds of Rh, Ir, Pd, Pt or Au with oxygen or a halogen, the gap in r²SCAN was typically 30 to 50% narrower than HSE06's, which may itself be too wide.", "With spin–orbit coupling a gap in r²SCAN is usually too narrow, so it needn't be nearer the real one than the gap without."], "caution": "Some of these results are doubtful; see the notes after them.", "structure": {"cell": {"a": 6.247, "b": 6.217, "c": 9.185}, "sites": [["Ba", "4g", 0, 0.25, 0.3389], ["Au", "4e", 0.25, 0.25, 0], ["S", "4g", 0, 0.25, 0.8078], ["F", "4b", 0.25, 0, 0.5]], "relaxed_in": "r²SCAN", "starting_structure": "a guess, made by putting other elements into another crystal's structure, and relaxing or resizing it with learned potentials"}, "values": {"gap_slope_with_pressure_meV_per_GPa": -17.0, "gap_slope_with_log_volume_eV": 0.89, "least_direct_gap_slope_with_log_volume_eV": 0.79, "hydrostatic_bulk_modulus_GPa": 52.3}, "ground_state": {"method": "r²SCAN", "program": "dft", "energy_above_hull_meV_per_atom": 0, "band_gap_eV": 1.93, "band_gap_with_spin_orbit_eV": 1.74, "magnetic_order": "none"}, "notes_on_the_results": {"notes": ["With 2% less and more volume (steps of 0.02 in ln V), and the shape and atoms relaxed, the pressure changes by +1.10 and −0.99 GPa, which is a bulk modulus of 52.3 GPa. Each 1% of volume changes a by 0.29%, b by 0.44% and c by 0.27%.", "The r²SCAN gap changes by −17 meV when squeezed and by +18 meV when stretched, so dE/d ln V is 0.89 eV and dE/dP is −17.0 meV per GPa.", "The least direct gap changes by −15 meV when squeezed and by +17 meV when stretched, so its dE/d ln V is 0.79 eV and its dE/dP is −15.1 meV per GPa.", "A slope of under 1 eV in the volume is within the method's error, so even its sign is unsure."]}, "run_times": {"this_property": ["r²SCAN relaxation in a fixed cell, 8 runs (8 atoms, 200 k-points): from 6 s (2 steps) to 13 s (3 steps) on 16 vCPUs (AMD EPYC), summing to 75 s.", "r²SCAN single point with band energies, 3 runs (8 atoms, 48 k-points, bands at 41 k-points): 9 to 10 s each on 4 vCPUs (AMD EPYC), summing to 29 s.", "Together these used 22 vCPU-minutes."]}}